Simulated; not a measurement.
{"reaction": "B(OMe)3 + H2S → B(OMe)2(SH) + MeOH", "what": "Exchange of OMe in trimethoxyborane with H2S, in the gas", "ligands": {"OMe": "methoxo", "SH": "sulfanyl"}, "about": "Each species is calculated as one uncharged molecule in vacuum, in its lowest form found, whatever its form in a real solid, liquid or vapour. Molecules are chosen to fill series, and some have never been made.", "series": ["Exchange of OMe in M(OMe)3 with H2S, in the gas", "Exchange of X in BX3 with H2S, in the gas", "Exchange of OMe in B(OMe)3 with a co-reactant, in the gas"], "method": {"program": "The DFT code, in Gaussian basis sets, with all electrons and scalar relativity (X2C).", "structures": "Shapes, conformers and spins were searched with the learned potential OrbMol-v2. The lowest few of each spin were then relaxed in PBE0-D3(BJ), which also gave the harmonic vibrations. That used x2c-TZVPPall on C and H, and the energies' basis on other atoms.", "energies": "Single points on those structures, each with a search for lower electronic states, in x2c-TZVPPall (quadruple zeta from K on) with added diffuse functions, and with no counterpoise correction. Open shells are unrestricted, and so is a singlet where that lowers it. Each species has the spin that is lowest in ωB97M-V, which is the main method. ωB97M(2) is a double hybrid.", "CCSD(T)": "On restricted Hartree–Fock orbitals, in x2c-TZVPPall, plus MP2's change on going to x2c-QZVPPall with added diffuse functions. Hf to Hg instead have cc-pwCVTZ-PP and cc-pwCVQZ-PP, with core potentials. The valence is correlated, with any shells just under it, and the rest is frozen. It isn't extrapolated to a complete basis.", "thermal_terms": "An ideal gas at 1 bar, of rigid rotors with PBE0-D3(BJ)'s unscaled harmonic vibrations. The entropy of modes under about 100 cm⁻¹ is damped by Grimme's formula. Only one conformer counts, so entropies and free energies of floppy molecules are rough. All the methods share these terms, and the spin–orbit shift.", "charges_and_bond_orders": "Intrinsic charges and spin populations come from the DFT code's own form of intrinsic atomic orbitals, and bond orders are Wiberg–Mayer indices in similar orbitals.", "spin_orbit_coupling": "Only degenerate radicals' first-order lowering is counted, from their PBE0 orbitals, or for a free atom from the DFT code's built-in PBE atom."}, "check_against_measurements": "This reaction counts as unchecked, as the check had too few cases like it. On 30 measured exchange enthalpies (nearly all the mean, per ligand, of replacing all of a centre's halides, methyls or hydrides with HF or water), ωB97M-V is off by a mean of 5 kJ/mol (11%), and passes the marks that were set beforehand.", "check_of_the_search": "Of 139 random reactions that were searched again, with 2.5 times the effort and other random starts, 0 of 263 species and 2 of 32 saddles came out over 4 kJ/mol lower. The largest fall in a barrier was 41 kJ/mol (13%). The reaction enthalpies moved by a mean of 0.1 kJ/mol (0.04%). That leaves out 1 whose repeat hadn't ended.", "products_less_reactants": {"enthalpy_at_298_K_kJ_per_mol": {"ωB97M-V": 70.0, "PBE0-D3(BJ)": 61.1, "r²SCAN-D4": 66.3, "ωB97M(2)": 68.2, "CCSD(T)": 70.0}, "agreement": "The 5 values agree on its sign. They span 9 kJ/mol, or 13% of ωB97M-V's.", "its_parts_kJ_per_mol": {"ωB97M-V electronic energy": 64.1, "spin–orbit shift": 0.0, "PBE0-D3(BJ) zero-point energy": 7.7, "heating to 298 K": -1.8}, "PBE0-D3(BJ)_entropy_at_298_K_J_per_mol_K": 19, "ωB97M-V_Gibbs_energy_at_1_bar_kJ_per_mol": {"298 K": 64, "500 K": 59, "700 K": 54}, "D3(BJ)_dispersion's_part_of_PBE0's_value_kJ_per_mol": -1.0}, "barrier": {"path": "One step, in the reactant's spin, in which one molecule of the co-reactant binds to the centre, and passes a hydrogen to the leaving ligand's donor atom. No other mechanism was searched, and one may be faster. Any complex of the two reactants isn't calculated here. Where a Lewis acid meets a base such as NH3 or H2O, the barrier from their complex can be higher by 100 kJ/mol or more.", "search": "It's the lowest found in 32 tries with the learned potential OrbMol-v2, refined in PBE0-D3(BJ). Only the potential's own saddle, which lies close by, was followed downhill to both sides.", "check_against_measurements": "This kind of step is unchecked, as the check had no such case. A check on 9 measured activation energies (of β-hydride elimination from alkyls of B, Al and Ga, and of the decay of SiH4, Si2H6 and GeH4) missed its marks, as only 5 gave a saddle in PBE0. With ωB97M-V added for such saddles, 9 of the same cases give one, and ωB97M-V is off by a mean of 10 kJ/mol (6.3%), and most on Si2H6, whose saddle lies under its products. Its changes between like molecules are 83% off, and too few are clear for a verdict.", "from_the_separate_reactants_to_the_saddle_without_tunnelling": {"enthalpy_at_298_K_kJ_per_mol": {"ωB97M-V": 117.6, "PBE0-D3(BJ)": 102.7, "r²SCAN-D4": 100.4, "ωB97M(2)": 120.8, "CCSD(T)": 121.4}, "agreement": "The 5 values agree on its sign. They span 21 kJ/mol, or 18% of ωB97M-V's.", "its_parts_kJ_per_mol": {"ωB97M-V electronic energy": 120.1, "spin–orbit shift": 0.0, "PBE0-D3(BJ) zero-point energy": 2.1, "heating to 298 K": -4.6}, "PBE0-D3(BJ)_entropy_at_298_K_J_per_mol_K": -151, "ωB97M-V_Gibbs_energy_at_1_bar_kJ_per_mol": {"298 K": 163, "500 K": 193, "700 K": 222}, "D3(BJ)_dispersion's_part_of_PBE0's_value_kJ_per_mol": -13.5}, "saddle_in_PBE0-D3(BJ)": {"imaginary_wavenumber_cm⁻¹": 779, "breaking": [{"bond": "S–H", "length_Å": 1.725, "order": 0.4}, {"bond": "B–O", "length_Å": 1.522, "order": 0.7}], "forming": [{"bond": "O–H", "length_Å": 1.135, "order": 0.45}, {"bond": "B–S", "length_Å": 2.365, "order": 0.44}], "moving_hydrogen's_intrinsic_charge_e": 0.31, "centre's_intrinsic_charge_e": 0.6, "atoms_Å": "B 0.000 0.000 0.000; C 2.187 0.955 -0.023; O 0.897 0.845 -0.587; H 2.735 1.704 -0.593; H 2.713 -0.002 -0.086; H 2.135 1.260 1.024; C -1.590 1.005 -1.718; O -1.348 0.020 -0.707; H -2.601 0.848 -2.087; H -0.865 0.910 -2.525; H -1.503 1.991 -1.269; C -0.887 -1.079 1.980; O -0.020 -0.168 1.353; H -0.792 -0.944 3.057; H -1.928 -0.910 1.692; H -0.611 -2.108 1.727; S 0.204 -2.146 -0.971; H -1.085 -1.010 -1.109; H 0.856 -1.629 -2.023"}}, "rates": {"method": "Transition-state theory for this one path, with no tunnelling or recrossing, for a free precursor molecule in 100 Pa of the co-reactant. It's capped where the step or its reverse would outrun the collisions of hard spheres 5 Å across. Where the two bind by over about 90 kJ/mol, most of the precursor can be held as their complex, and reacts more slowly than this. It's the forward rate alone, in the high-pressure limit, so a small molecule at a reactor's pressure can be far slower, and a surface far faster. The rates aren't checked against measurements, and an error of 10 kJ/mol changes one 8-fold at 300 °C. The methods share their entropies, whose error can be tenfold too, and isn't in the spread.", "200 °C": {"log10_of_the_rate_per_s": {"ωB97M-V": -10.9, "PBE0-D3(BJ)": -9.2, "r²SCAN-D4": -9.0, "ωB97M(2)": -11.2, "CCSD(T)": -11.3}, "spread_across_methods_in_powers_of_ten": 2.3, "in_ωB97M-V": {"set_by": "the saddle", "ΔH_kJ_per_mol": 118, "log10_of_the_prefactor_of_exp(−ΔH/RT)_per_s": 2.2}}, "300 °C": {"log10_of_the_rate_per_s": {"ωB97M-V": -8.5, "PBE0-D3(BJ)": -7.1, "r²SCAN-D4": -6.9, "ωB97M(2)": -8.8, "CCSD(T)": -8.8}, "spread_across_methods_in_powers_of_ten": 1.9, "in_ωB97M-V": {"set_by": "the saddle", "ΔH_kJ_per_mol": 119, "log10_of_the_prefactor_of_exp(−ΔH/RT)_per_s": 2.4}}, "400 °C": {"log10_of_the_rate_per_s": {"ωB97M-V": -6.8, "PBE0-D3(BJ)": -5.6, "r²SCAN-D4": -5.4, "ωB97M(2)": -7.0, "CCSD(T)": -7.1}, "spread_across_methods_in_powers_of_ten": 1.6, "in_ωB97M-V": {"set_by": "the saddle", "ΔH_kJ_per_mol": 120, "log10_of_the_prefactor_of_exp(−ΔH/RT)_per_s": 2.6}}}, "species": [{"species": "B(OMe)3", "name": "trimethoxyborane", "formula": "C3H9BO3", "spin": "singlet", "starts_relaxed": {"by the learned potential": 32, "by DFT, until clearly higher": 1}, "in_PBE0-D3(BJ)": {"bonds_to_the_centre": [{"ligand": "OMe", "count": 3, "distances_Å": {"B–O": 1.363}, "bond_order": 1.07, "relaxed_force_constant_N_per_m": 614, "ligand's_intrinsic_charge_e": -0.23}], "angles_degrees": {"O–B–O": [120]}, "centre's_charge_e": {"intrinsic": 0.69, "Bader": 2.38}, "dipole_moment_D": 0.0, "highest_filled_level_eV": -8.16, "orbital_gap_eV": 8.04, "zero_point_energy_kJ_per_mol": 350.1, "entropy_at_298_K_J_per_mol_K": 385, "strongest_harmonic_infrared_bands_[cm⁻¹,km/mol]": [[1087, 145], [1401, 933], [1523, 441], [3042, 162], [3111, 87]], "atoms_Å": "B 0.000 0.000 0.000; C 2.308 0.672 0.019; O 1.034 0.664 -0.589; H 2.973 1.254 -0.617; H 2.704 -0.341 0.121; H 2.270 1.127 1.011; C -1.433 0.675 -1.808; O -1.229 -0.006 -0.588; H -2.476 0.538 -2.091; H -0.791 0.276 -2.596; H -1.227 1.743 -1.704; C -0.875 -1.346 1.789; O 0.195 -0.658 1.177; H -0.497 -1.791 2.709; H -1.696 -0.668 2.029; H -1.259 -2.136 1.140"}}, {"species": "H2S", "name": "hydrogen sulfide", "formula": "H2S", "smiles": "S", "spin": "singlet"}, {"species": "B(OMe)2(SH)", "name": "dimethoxy(sulfanyl)borane", "formula": "C2H7BO2S", "spin": "singlet", "starts_relaxed": {"by the learned potential": 32, "by DFT, until clearly higher": 2}, "in_PBE0-D3(BJ)": {"bonds_to_the_centre": [{"ligand": "OMe", "count": 2, "distances_Å": {"B–O": 1.355}, "bond_order": 1.11, "relaxed_force_constant_N_per_m": 628, "ligand's_intrinsic_charge_e": -0.21}, {"ligand": "SH", "count": 1, "distances_Å": {"B–S": 1.83}, "bond_order": 1.16, "relaxed_force_constant_N_per_m": 297, "ligand's_intrinsic_charge_e": -0.04}], "angles_degrees": {"O–B–O": [120], "O–B–S": [119, 121]}, "centre's_charge_e": {"intrinsic": 0.44, "Bader": 2.19}, "dipole_moment_D": 1.37, "highest_filled_level_eV": -7.41, "orbital_gap_eV": 7.19, "zero_point_energy_kJ_per_mol": 262.5, "entropy_at_298_K_J_per_mol_K": 371, "strongest_harmonic_infrared_bands_[cm⁻¹,km/mol]": [[1080, 147], [1184, 67], [1299, 346], [1397, 423], [1521, 185]], "atoms_Å": "B 0.000 0.000 0.000; C -0.655 1.510 1.745; O -0.917 0.852 0.518; H 0.237 2.135 1.673; H -1.518 2.136 1.967; H -0.512 0.791 2.553; C 2.151 -1.102 0.151; O 1.168 -0.223 0.655; H 2.984 -1.105 0.852; H 1.760 -2.118 0.059; H 2.510 -0.771 -0.827; S -0.363 -0.836 -1.587; H -1.564 -0.257 -1.730"}}, {"species": "MeOH", "name": "methanol", "formula": "CH4O", "smiles": "CO", "spin": "singlet"}], "run_times": ["search over shapes, conformers and spins, with the learned potential OrbMol-v2, 4 runs (3 to 16 atoms): 13 to 51 s each on 4 vCPUs (AMD EPYC).", "PBE0-D3(BJ) relaxations and vibrations, in the DFT code (16 atoms): 41 s on 8 vCPUs (AMD EPYC).", "single points in four functionals, with PBE0's charges and bond orders, in the DFT code, 2 runs (16 to 19 atoms): 39 to 70 s each on 8 vCPUs (AMD EPYC).", "PBE0-D3(BJ) relaxations and vibrations, in the DFT code, 3 runs (3 to 13 atoms): 8 to 81 s each on 4 vCPUs (AMD EPYC).", "single points in four functionals, with PBE0's charges and bond orders, in the DFT code, 3 runs (3 to 13 atoms): 10 to 58 s each on 4 vCPUs (AMD EPYC).", "CCSD(T) in a triple-zeta basis, and MP2 in a quadruple-zeta one, in the DFT code, 3 runs (13 to 19 atoms): 57 to 259 s each on 16 vCPUs (AMD EPYC).", "CCSD(T) in a triple-zeta basis, and MP2 in a quadruple-zeta one, in the DFT code, 2 runs (3 to 6 atoms): 5 to 7 s each on 4 vCPUs (AMD EPYC).", "search for the saddle point, with the learned potential OrbMol-v2 (19 atoms): 321 s on 4 vCPUs (AMD EPYC).", "PBE0-D3(BJ) saddle search and vibrations, in the DFT code (19 atoms): 85 s on 8 vCPUs (AMD EPYC)."]}